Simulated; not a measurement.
{"formula": "Hf2SnC", "space_group": "P6_3/mmc", "property": "the elastic constants, and the bulk, shear and Young's moduli", "method": {"name": "small strains, starting from the crystal as relaxed in MS2", "program": "VASP 6.6.1", "run_in": "MS2", "as_run": ["VASP strained the relaxed crystal, in MS2."], "in_general": "The cell is strained slightly along each independent direction, its atoms are relaxed, and the elastic constants are read from the stresses, in the ground state's own method and magnetic order. The moduli are Hill's means for a dense polycrystal at 0 K. They say how a perfect crystal gives at first, and nothing of when it yields or breaks. Our DFT code, VASP or ABINIT gives the forces and stresses, and our own scripts fit the constants to them. Outside our DFT code they also relax the atoms, and they correct VASP's stress for its cutoff."}, "notes": ["VASP strained the relaxed crystal, in MS2."], "caution": "Some of these results are doubtful; see the notes after them.", "values": {"bulk_modulus_in_GPa": null, "shear_modulus_in_GPa": null, "Young's_modulus_in_GPa": null}, "structure": {"cell": {"a": 3.311, "c": 14.417}, "sites": [["Hf", "4f", "1/3", "2/3", 0.5848], ["Sn", "2c", "1/3", "2/3", 0.25], ["C", "2a", 0, 0, 0]], "relaxed_in": "MS2", "starting_structure": "a calculated one from the Materials Project"}, "notes_on_the_results": {"notes": ["Stiffness: no reliable result. The energy jumps in a strained cell, as it does where the electrons end in another state, so the stresses give no reliable elastic constants.", "A linear fit to the stresses all the same gives, in GPa, C₁₁ = 259, C₁₂ = 65.6, C₁₃ = 94.2, C₃₃ = 219, C₄₄ = 106 (atoms relaxed under strains of about 2%, x along a and y in the plane of a and b). Hill's mean of those gives a bulk modulus of 138 GPa and a shear modulus of 92.5 GPa. These numbers may be far off, and don't count as results."]}, "run_times": {"this_calculation": ["The learned potential PET-OMat, finite-difference Hessian to precondition DFT's relaxation, 4 runs (8 atoms): 12 to 13 s each on 4 vCPUs (AMD EPYC), summing to 49 s.", "VASP, MS2 relaxation in a fixed cell for the elastic constants, 2 runs (8 atoms, 2,000 k-points): 8.3 min (2 steps) and 20 min (3 steps) on 16 vCPUs (AMD EPYC).", "VASP, MS2 relaxation in a fixed cell for the elastic constants, 2 runs (8 atoms, 2,000 k-points): 32 min (3 steps) and 35 min (4 steps) on 32 vCPUs (AMD EPYC).", "Together these used 44 vCPU-hours."]}}